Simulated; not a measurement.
{"series": "Wet etching of SiH₂F–GeH₃, with 3 further water molecules", "what_changes": "the etchant", "about": "These values are gathered from the members' own records, and the series may have further members that aren't given here. A pair of members is compared in the methods that have both. The methods disagree on it if two put it in opposite orders, each by more than any stated margin, and it's otherwise too close to tell if one is within that margin. Signs are counted likewise. A percentage is null where the mean size is within the margin. Agreement between methods doesn't show that they're right.", "quantities": [{"quantity": "the free-energy barrier at 25 °C, in kJ/mol, as the largest rise from the separate reactants, their complex or an intermediate", "methods_and_checks": ["Each cluster is a free molecule, whose name gives the bond that breaks after a dash, or as atoms 1 and 2 of its SMILES, and one step's rate isn't a film's etch rate. The functionals' values are def2-TZVPD single points by PySCF 2.15.1, in SMD water unless another continuum is named, on B3LYP-D4's structures, which a learned potential proposed, and with B3LYP-D4's vibrations. Any CCSD(T) is Psi4 1.11's DLPNO, with MP2's correction to the basis limit and ωB97M-V's solvation. The separate reactants are the cluster alone, and the etchant with its waters, each at 1 mol/L but for water, which is pure. Every method's barrier is along the path whose top is the lowest found by ωB97M-V, though it may start from a minimum beside that path, and every method's highest free energy is on that same path, which needn't be the lowest by the other methods. These calculations missed their check against measurements. ωB97M-V's barriers are 13 kJ/mol (17%) off on average for molecules in water, and order 49 of 53 clearly different pairs rightly, but its differences are about as far off as the measured ones are large. Against films' etch rates it's 27 kJ/mol (30%) off for Si, Ge and their compounds, and 44 (54%) too low for metals' oxides. It orders only 24 of 35 clear pairs of films rightly, and wrongly makes nitride faster than silica in dilute HF, and Ge slower than Si in H₂O₂.", {"for": ["OH⁻"], "about": "Water's own path also runs in such a bath, so a barrier above water's doesn't mean that this etchant slows the step."}, {"for": ["H₂O₂, as an oxidant", "HO₂⁻, as an oxidant", "peracetic acid, as an oxidant"], "about": "In our oxidations by peroxides, ωB97M-V is on average 14 kJ/mol (about 12% of the barrier) above CCSD(T) at 100 highest saddles whose O–O is over 1.7 Å, by up to 49, but on average level with it at 292 shorter ones. So a barrier with a long O–O is probably too high, and its choice between two mechanisms with unlike O–O lengths is unreliable."}, {"for": ["H₂O₂, as an oxidant", "HO₂⁻, as an oxidant", "peracetic acid, as an oxidant"], "about": "The products' complex is the lowest oxidised form that was found, which may lie further steps beyond the last saddle."}], "members": [{"member": "water", "note": "Associative.", "ωB97M-V": 70.1, "PBE0-D3(BJ)": 70.5, "r²SCAN-D4": 65.4, "LC-ωPBE-D3(BJ)": 88.2, "CCSD(T)": 83.9, "ωB97M-V in C-PCM": 79.3}, {"member": "OH⁻", "note": "Associative. Its record lists a doubt.", "ωB97M-V": 30.3, "PBE0-D3(BJ)": 31.5, "r²SCAN-D4": 30.0, "LC-ωPBE-D3(BJ)": 31.9, "CCSD(T)": 32.4, "ωB97M-V in C-PCM": 38.3}, {"member": "HF", "note": "Associative.", "ωB97M-V": 70.0, "PBE0-D3(BJ)": 71.7, "r²SCAN-D4": 64.3, "LC-ωPBE-D3(BJ)": 86.6, "CCSD(T)": 78.1, "ωB97M-V in C-PCM": 83.1}, {"member": "F⁻", "note": "Associative.", "ωB97M-V": 34.2, "PBE0-D3(BJ)": 41.3, "r²SCAN-D4": 33.2, "LC-ωPBE-D3(BJ)": 58.2, "CCSD(T)": 34.9, "ωB97M-V in C-PCM": 37.4}, {"member": "HF₂⁻", "note": "Associative.", "ωB97M-V": 54.9, "PBE0-D3(BJ)": 58.1, "r²SCAN-D4": 51.7, "LC-ωPBE-D3(BJ)": 77.8, "CCSD(T)": 60.8, "ωB97M-V in C-PCM": 47.5}, {"member": "H₂O₂, as an oxidant", "note": "Oxidation in several steps.", "ωB97M-V": 85.7, "PBE0-D3(BJ)": 67.2, "r²SCAN-D4": 32.7, "LC-ωPBE-D3(BJ)": 102.7, "CCSD(T)": 84.6, "ωB97M-V in C-PCM": 90.6}, {"member": "HO₂⁻, as an oxidant", "note": "Oxidation in several steps.", "ωB97M-V": 36.3, "PBE0-D3(BJ)": 30.2, "r²SCAN-D4": 27.5, "LC-ωPBE-D3(BJ)": 55.1, "CCSD(T)": 30.9, "ωB97M-V in C-PCM": 37.3}, {"member": "peracetic acid, as an oxidant", "note": "Oxidation in several steps.", "ωB97M-V": 73.2, "PBE0-D3(BJ)": 59.1, "r²SCAN-D4": 30.4, "LC-ωPBE-D3(BJ)": 90.3, "ωB97M-V in C-PCM": 83.3}], "agreement": {"margin": 4.0, "all methods": {"on_each_member's_sign": {"agree": 8, "disagree": 0}, "on_each_pair's_order": {"agree": 12, "disagree": 4, "too_close_to_tell": 12}}, "PBE0-D3(BJ) against ωB97M-V": {"on_each_member's_sign": {"agree": 8, "disagree": 0}, "on_each_pair's_order": {"agree": 19, "disagree": 1, "too_close_to_tell": 8}, "mean_difference": -3.14, "mean_absolute_difference_as_percent_of_the_mean_size": 11.5, "mean_absolute_difference_in_changes_between_members_as_percent_of_their_mean_size": 41.5}, "r²SCAN-D4 against ωB97M-V": {"on_each_member's_sign": {"agree": 8, "disagree": 0}, "on_each_pair's_order": {"agree": 12, "disagree": 4, "too_close_to_tell": 12}, "mean_difference": -14.9, "mean_absolute_difference_as_percent_of_the_mean_size": 26.3, "mean_absolute_difference_in_changes_between_members_as_percent_of_their_mean_size": 85.2}, "LC-ωPBE-D3(BJ) against ωB97M-V": {"on_each_member's_sign": {"agree": 8, "disagree": 0}, "on_each_pair's_order": {"agree": 23, "disagree": 0, "too_close_to_tell": 5}, "mean_difference": 17.0, "mean_absolute_difference_as_percent_of_the_mean_size": 29.9, "mean_absolute_difference_in_changes_between_members_as_percent_of_their_mean_size": 27.8}, "ωB97M-V in C-PCM against ωB97M-V": {"on_each_member's_sign": {"agree": 8, "disagree": 0}, "on_each_pair's_order": {"agree": 22, "disagree": 0, "too_close_to_tell": 6}, "mean_difference": 5.26, "mean_absolute_difference_as_percent_of_the_mean_size": 12.5, "mean_absolute_difference_in_changes_between_members_as_percent_of_their_mean_size": 30.0}, "CCSD(T) against ωB97M-V": {"on_each_member's_sign": {"agree": 7, "disagree": 0}, "on_each_pair's_order": {"agree": 16, "disagree": 0, "too_close_to_tell": 5}, "mean_difference": 3.44, "mean_absolute_difference_as_percent_of_the_mean_size": 9.7, "mean_absolute_difference_in_changes_between_members_as_percent_of_their_mean_size": 29.9}}}, {"quantity": "the path's highest free energy above the separate reactants at 25 °C, in kJ/mol", "methods_and_checks": ["Each cluster is a free molecule, whose name gives the bond that breaks after a dash, or as atoms 1 and 2 of its SMILES, and one step's rate isn't a film's etch rate. The functionals' values are def2-TZVPD single points by PySCF 2.15.1, in SMD water unless another continuum is named, on B3LYP-D4's structures, which a learned potential proposed, and with B3LYP-D4's vibrations. Any CCSD(T) is Psi4 1.11's DLPNO, with MP2's correction to the basis limit and ωB97M-V's solvation. The separate reactants are the cluster alone, and the etchant with its waters, each at 1 mol/L but for water, which is pure. Every method's barrier is along the path whose top is the lowest found by ωB97M-V, though it may start from a minimum beside that path, and every method's highest free energy is on that same path, which needn't be the lowest by the other methods. These calculations missed their check against measurements. ωB97M-V's barriers are 13 kJ/mol (17%) off on average for molecules in water, and order 49 of 53 clearly different pairs rightly, but its differences are about as far off as the measured ones are large. Against films' etch rates it's 27 kJ/mol (30%) off for Si, Ge and their compounds, and 44 (54%) too low for metals' oxides. It orders only 24 of 35 clear pairs of films rightly, and wrongly makes nitride faster than silica in dilute HF, and Ge slower than Si in H₂O₂.", {"for": ["OH⁻"], "about": "Water's own path also runs in such a bath, so a barrier above water's doesn't mean that this etchant slows the step."}, {"for": ["H₂O₂, as an oxidant", "HO₂⁻, as an oxidant", "peracetic acid, as an oxidant"], "about": "In our oxidations by peroxides, ωB97M-V is on average 14 kJ/mol (about 12% of the barrier) above CCSD(T) at 100 highest saddles whose O–O is over 1.7 Å, by up to 49, but on average level with it at 292 shorter ones. So a barrier with a long O–O is probably too high, and its choice between two mechanisms with unlike O–O lengths is unreliable."}, {"for": ["H₂O₂, as an oxidant", "HO₂⁻, as an oxidant", "peracetic acid, as an oxidant"], "about": "The products' complex is the lowest oxidised form that was found, which may lie further steps beyond the last saddle."}], "members": [{"member": "water", "ωB97M-V": 70.1, "PBE0-D3(BJ)": 70.5, "r²SCAN-D4": 65.4, "LC-ωPBE-D3(BJ)": 88.2, "CCSD(T)": 83.9, "ωB97M-V in C-PCM": 79.3}, {"member": "OH⁻", "ωB97M-V": 30.3, "PBE0-D3(BJ)": 31.5, "r²SCAN-D4": 30.0, "LC-ωPBE-D3(BJ)": 31.9, "CCSD(T)": 32.4, "ωB97M-V in C-PCM": 38.3}, {"member": "HF", "ωB97M-V": 70.0, "PBE0-D3(BJ)": 71.7, "r²SCAN-D4": 64.3, "LC-ωPBE-D3(BJ)": 86.6, "CCSD(T)": 78.1, "ωB97M-V in C-PCM": 83.1}, {"member": "F⁻", "ωB97M-V": 32.3, "PBE0-D3(BJ)": 41.3, "r²SCAN-D4": 33.2, "LC-ωPBE-D3(BJ)": 58.2, "CCSD(T)": 34.9, "ωB97M-V in C-PCM": 37.4}, {"member": "HF₂⁻", "ωB97M-V": 54.9, "PBE0-D3(BJ)": 58.1, "r²SCAN-D4": 51.7, "LC-ωPBE-D3(BJ)": 77.8, "CCSD(T)": 60.8, "ωB97M-V in C-PCM": 47.5}, {"member": "H₂O₂, as an oxidant", "ωB97M-V": 85.7, "PBE0-D3(BJ)": 67.2, "r²SCAN-D4": 32.7, "LC-ωPBE-D3(BJ)": 102.7, "CCSD(T)": 84.6, "ωB97M-V in C-PCM": 90.6}, {"member": "HO₂⁻, as an oxidant", "ωB97M-V": 28.3, "PBE0-D3(BJ)": 30.2, "r²SCAN-D4": 27.5, "LC-ωPBE-D3(BJ)": 36.8, "CCSD(T)": 30.9, "ωB97M-V in C-PCM": 30.4}, {"member": "peracetic acid, as an oxidant", "ωB97M-V": 73.2, "PBE0-D3(BJ)": 59.1, "r²SCAN-D4": 30.4, "LC-ωPBE-D3(BJ)": 90.3, "ωB97M-V in C-PCM": 83.3}], "agreement": {"margin": 4.0, "all methods": {"on_each_member's_sign": {"agree": 8, "disagree": 0}, "on_each_pair's_order": {"agree": 12, "disagree": 5, "too_close_to_tell": 11}}, "PBE0-D3(BJ) against ωB97M-V": {"on_each_member's_sign": {"agree": 8, "disagree": 0}, "on_each_pair's_order": {"agree": 19, "disagree": 1, "too_close_to_tell": 8}, "mean_difference": -1.9, "mean_absolute_difference_as_percent_of_the_mean_size": 11.2, "mean_absolute_difference_in_changes_between_members_as_percent_of_their_mean_size": 38.1}, "r²SCAN-D4 against ωB97M-V": {"on_each_member's_sign": {"agree": 8, "disagree": 0}, "on_each_pair's_order": {"agree": 12, "disagree": 4, "too_close_to_tell": 12}, "mean_difference": -13.7, "mean_absolute_difference_as_percent_of_the_mean_size": 25.0, "mean_absolute_difference_in_changes_between_members_as_percent_of_their_mean_size": 81.4}, "LC-ωPBE-D3(BJ) against ωB97M-V": {"on_each_member's_sign": {"agree": 8, "disagree": 0}, "on_each_pair's_order": {"agree": 22, "disagree": 0, "too_close_to_tell": 6}, "mean_difference": 16.0, "mean_absolute_difference_as_percent_of_the_mean_size": 28.7, "mean_absolute_difference_in_changes_between_members_as_percent_of_their_mean_size": 33.1}, "ωB97M-V in C-PCM against ωB97M-V": {"on_each_member's_sign": {"agree": 8, "disagree": 0}, "on_each_pair's_order": {"agree": 22, "disagree": 0, "too_close_to_tell": 6}, "mean_difference": 5.64, "mean_absolute_difference_as_percent_of_the_mean_size": 13.5, "mean_absolute_difference_in_changes_between_members_as_percent_of_their_mean_size": 26.8}, "CCSD(T) against ωB97M-V": {"on_each_member's_sign": {"agree": 7, "disagree": 0}, "on_each_pair's_order": {"agree": 16, "disagree": 0, "too_close_to_tell": 5}, "mean_difference": 4.86, "mean_absolute_difference_as_percent_of_the_mean_size": 9.7, "mean_absolute_difference_in_changes_between_members_as_percent_of_their_mean_size": 20.7}}}, {"quantity": "the free energy of the whole reaction with the neutral reagent, between separate molecules with no explicit water at 25 °C, in kJ/mol", "methods_and_checks": ["Each cluster is a free molecule, whose name gives the bond that breaks after a dash, or as atoms 1 and 2 of its SMILES, and one step's rate isn't a film's etch rate. The functionals' values are def2-TZVPD single points by PySCF 2.15.1, in SMD water unless another continuum is named, on B3LYP-D4's structures, which a learned potential proposed, and with B3LYP-D4's vibrations. Any CCSD(T) is Psi4 1.11's DLPNO, with MP2's correction to the basis limit and ωB97M-V's solvation. The separate reactants are the cluster alone, and the etchant with its waters, each at 1 mol/L but for water, which is pure.", "Against eight measured equilibria, ωB97M-V's net reactions are 28 kJ/mol (109%) too favourable for the four in which HF replaces a borate's OH, and 6 (47%) off on average for the rest.", {"for": ["HF"], "about": "Against the NBS tables (Wagman et al., J. Phys. Chem. Ref. Data 11, Suppl. 2, 1982), ωB97M-V in SMD hydrates a lone HF 14 kJ/mol (43%) too weakly, and a water 4 kJ/mol (16%) too strongly, which by itself makes the side with HF too high."}], "members": [{"member": "water", "ωB97M-V": -104.3, "PBE0-D3(BJ)": -88.5, "r²SCAN-D4": -101.1, "LC-ωPBE-D3(BJ)": -95.5, "CCSD(T)": -101.0, "ωB97M-V in C-PCM": -109.7}, {"member": "HF", "ωB97M-V": -130.8, "PBE0-D3(BJ)": -113.3, "r²SCAN-D4": -129.2, "LC-ωPBE-D3(BJ)": -120.7, "CCSD(T)": -128.7, "ωB97M-V in C-PCM": -133.3}, {"member": "H₂O₂, as an oxidant", "ωB97M-V": -464.9, "PBE0-D3(BJ)": -443.7, "r²SCAN-D4": -455.1, "LC-ωPBE-D3(BJ)": -457.7, "CCSD(T)": -472.1, "ωB97M-V in C-PCM": -462.4}, {"member": "peracetic acid, as an oxidant", "ωB97M-V": -468.2, "PBE0-D3(BJ)": -444.7, "r²SCAN-D4": -449.0, "LC-ωPBE-D3(BJ)": -462.1, "CCSD(T)": -472.8, "ωB97M-V in C-PCM": -463.9}], "agreement": {"margin": 4.0, "all methods": {"on_each_member's_sign": {"agree": 4, "disagree": 0}, "on_each_pair's_order": {"agree": 5, "disagree": 1}}, "PBE0-D3(BJ) against ωB97M-V": {"on_each_member's_sign": {"agree": 4, "disagree": 0}, "on_each_pair's_order": {"agree": 5, "disagree": 0, "too_close_to_tell": 1}, "mean_difference": 19.5, "mean_absolute_difference_as_percent_of_the_mean_size": 6.7, "mean_absolute_difference_in_changes_between_members_as_percent_of_their_mean_size": 1.9}, "r²SCAN-D4 against ωB97M-V": {"on_each_member's_sign": {"agree": 4, "disagree": 0}, "on_each_pair's_order": {"agree": 5, "disagree": 0, "too_close_to_tell": 1}, "mean_difference": 8.45, "mean_absolute_difference_as_percent_of_the_mean_size": 2.9, "mean_absolute_difference_in_changes_between_members_as_percent_of_their_mean_size": 4.2}, "LC-ωPBE-D3(BJ) against ωB97M-V": {"on_each_member's_sign": {"agree": 4, "disagree": 0}, "on_each_pair's_order": {"agree": 5, "disagree": 0, "too_close_to_tell": 1}, "mean_difference": 8.05, "mean_absolute_difference_as_percent_of_the_mean_size": 2.8, "mean_absolute_difference_in_changes_between_members_as_percent_of_their_mean_size": 1.0}, "CCSD(T) against ωB97M-V": {"on_each_member's_sign": {"agree": 4, "disagree": 0}, "on_each_pair's_order": {"agree": 5, "disagree": 0, "too_close_to_tell": 1}, "mean_difference": -1.6, "mean_absolute_difference_as_percent_of_the_mean_size": 1.5, "mean_absolute_difference_in_changes_between_members_as_percent_of_their_mean_size": 2.7}, "ωB97M-V in C-PCM against ωB97M-V": {"on_each_member's_sign": {"agree": 4, "disagree": 0}, "on_each_pair's_order": {"agree": 5, "disagree": 0, "too_close_to_tell": 1}, "mean_difference": -0.275, "mean_absolute_difference_as_percent_of_the_mean_size": 1.3, "mean_absolute_difference_in_changes_between_members_as_percent_of_their_mean_size": 2.4}}}]}